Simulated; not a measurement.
{"formula": "As", "space_group": "R-3m", "property": "Seebeck coefficient against doping and temperature", "of": {"carriers": "holes"}, "method": {"name": "Boltzmann equation at a constant relaxation time, on r²SCAN's bands with spin–orbit coupling and without rVV10", "program": "The DFT code and BoltzTraP2 26.3.1", "known_error": "In our tests on six undoped semimetals at 300 K, it had the wrong sign in four, and missed the measured coefficients by 9 to 177 μV/K. In later tests with the DFT code on ScAs and WSi₂, whose bands overlap by over 1 eV, it had the right signs, and missed their small coefficients by up to 7 μV/K. Our only test on a doped crystal whose bands overlap by over 0.1 eV in r²SCAN was Cu₃SbSe₄, which is really a semiconductor, and there it missed measured coefficients by up to 340 μV/K."}, "notes": ["BoltzTraP2 interpolated the bands from 639 k-points that symmetry leaves distinct, and misses further points near the edges by about 9 meV.", "Each mass is that of one parabolic band with as many holes and the same conductivity or Seebeck coefficient. Those are of the holes alone, and count the undoped crystal's own among them.", "The values without an axis are for grains of all orientations side by side.", "While one sign of carrier conducts, the coefficient depends on how the relaxation time changes with energy, and not on its length. The second set of values has scattering in proportion to the density of states, which in doped crystals missed measurements by more, nearly always falling short, and sometimes had the wrong sign. Among undoped semimetals it had the measured sign in CoSi, NbP, NbAs, TaAs and ScAs, but on r²SCAN's bands not in Fe₂VAl.", "Doping only moves the Fermi level in the static crystal's bands, which is crude at 10²¹ per cm³. Phonon drag and polarons are left out, and whether the crystal can be so doped or so heated isn't calculated."], "caution": "Some of these results are doubtful; see the notes after them.", "structure": {"cell": {"a": 3.76, "c": 10.75}, "sites": [["As", "6c", 0, 0, 0.2259]], "relaxed_in": "r²SCAN+rVV10", "starting_structure": "a measured one from the Crystallography Open Database"}, "values": {"net_doping_per_cm3": [1e+18, 1e+19, 1e+20, 1e+21], "seebeck_coefficient_microvolt_per_K": {"300 K": [12, 12, 12, 10], "600 K": [18, 18, 19, 21], "900 K": [17, 17, 20, 31]}, "seebeck_coefficient_with_scattering_by_density_of_states_microvolt_per_K": {"300 K": [5, 5, 5, 7], "600 K": [10, 10, 9, 11], "900 K": [14, 14, 14, 15]}, "seebeck_coefficient_by_axis_microvolt_per_K": {"a": {"300 K": [19, 19, 19, 12], "600 K": [31, 31, 31, 25], "900 K": [32, 33, 35, 37]}, "c": {"300 K": [-5, -5, -5, -1], "600 K": [-10, -10, -9, 4], "900 K": [-19, -18, -16, 10]}}, "conductivity_over_relaxation_time_1e18_per_ohm_m_s": {"300 K": [130, 130, 130, 170], "600 K": [130, 130, 130, 170], "900 K": [130, 130, 140, 170]}, "conductivity_over_relaxation_time_by_axis_1e18_per_ohm_m_s": {"a": {"300 K": [130, 130, 140, 210], "600 K": [130, 130, 140, 210], "900 K": [140, 140, 140, 210]}, "c": {"300 K": [120, 120, 120, 100], "600 K": [120, 120, 120, 110], "900 K": [120, 120, 120, 110]}}, "undoped_seebeck_coefficient_microvolt_per_K": {"300 K": 12, "600 K": 18, "900 K": 17}, "undoped_seebeck_coefficient_with_scattering_by_density_of_states_microvolt_per_K": {"300 K": 5, "600 K": 10, "900 K": 14}, "undoped_seebeck_coefficient_by_axis_microvolt_per_K": {"a": {"300 K": 19, "600 K": 31, "900 K": 32}, "c": {"300 K": -5, "600 K": -10, "900 K": -19}}, "undoped_conductivity_over_relaxation_time_1e18_per_ohm_m_s": {"300 K": 130, "600 K": 130, "900 K": 130}, "undoped_conductivity_over_relaxation_time_by_axis_1e18_per_ohm_m_s": {"a": {"300 K": 130, "600 K": 130, "900 K": 140}, "c": {"300 K": 120, "600 K": 120, "900 K": 120}}, "undoped_carriers_of_each_sign_per_cm3": {"300 K": 3e+20, "600 K": 3.2e+20, "900 K": 3.7e+20}, "fermi_level_below_the_valence_band_top_eV": {"300 K": [0.26, 0.26, 0.28, 0.48], "600 K": [0.26, 0.26, 0.28, 0.48], "900 K": [0.26, 0.26, 0.28, 0.48]}, "conductivity_mass_in_electron_masses": {"300 K": [0.11, 0.11, 0.12, 0.18], "600 K": [0.12, 0.12, 0.13, 0.19], "900 K": [0.14, 0.14, 0.14, 0.19]}, "seebeck_mass_in_electron_masses": {"300 K": [0.6, 0.6, 0.59, 0.57], "600 K": [0.6, 0.6, 0.6, 0.59], "900 K": [0.6, 0.6, 0.6, 0.61]}, "highest_power_factor_over_relaxation_time_1e10_W_per_m_K2_s": {"300 K": 1.8, "600 K": 7.5, "900 K": 17}, "doping_at_that_power_factor_per_cm3": {"300 K": 3e+19, "600 K": 1e+21, "900 K": 1e+21}, "seebeck_coefficient_at_that_power_factor_microvolt_per_K": {"300 K": 12, "600 K": 21, "900 K": 31}, "overlap_of_these_bands_eV": 0.58}, "ground_state": {"method": "r²SCAN+rVV10", "program": "dft", "energy_above_hull_meV_per_atom": 0, "magnetic_order": "none"}, "notes_on_the_results": {"notes": ["The undoped crystal's own electrons and holes change the coefficient by 10 μV/K or more up to 10²⁰ per cm³ at 300 K, up to 10²¹ at 600 K and up to 10²¹ at 900 K, and the second set's often at heavier doping and lower temperature too. Those values hang on the overlap, and on giving electrons and holes the same relaxation time. r²SCAN can close a real gap. HSE06 gives these bands no gap.", "The bands have an overlap of 0.58 eV, against an overlap of 0.60 eV without spin–orbit coupling. A narrow gap or an overlap can change much with the method, and these results with it.", "Within 0.3 eV of their top, the valence bands have maxima at a point near k = (0.15, 0, 0.85) (6 valleys) and at a point near k = (0.05, 0.05, 1.5) (6 valleys, 0.18 eV lower). Here k is in the reciprocal axes of the conventional cell. Valleys with a barrier of under 15 meV between them count as one.", "If the real crystal has a gap, even HSE06 may leave it too narrow or closed, since the structure was relaxed without one, which can move the bonds that set it.", "The undoped values hang on the overlap, and the coefficient above all on the assumption that electrons and holes have the same relaxation time.", "The highest power factor is sought among the dopings of 10¹⁷ to 10²¹ per cm³ that give the coefficient the carriers' own sign, and leave the Fermi level within 0.5 eV of the overlap. At 600 and 900 K it is still rising at one of those limits. At 300, 600 and 900 K its coefficient is under 100 μV/K in size, so the carriers' own conduction of heat would leave a poor thermoelectric."]}, "run_times": {"this_property": ["r²SCAN single point, 2 runs (2 atoms): 5 s (6×6×6 k-mesh) and 11 s (5,488 k-points) on 4 vCPUs.", "r²SCAN single point with band energies, 4 runs (2 atoms, 11×11×11 k-mesh): from 5 s (bands at 53 k-points) to 12 s (bands at 1,852 k-points) on 4 vCPUs (AMD EPYC), summing to 30 s.", "r²SCAN+SOC single point with band energies, 2 runs (2 atoms, 11×11×11 k-mesh): 15 s (bands at 111 k-points) and 19 s (bands at 266 k-points) on 4 vCPUs (AMD EPYC).", "r²SCAN+SOC single point with band energies (2 atoms, 11×11×11 k-mesh, bands at 298 k-points): 8 s on 16 vCPUs (AMD EPYC).", "BoltzTraP2, band interpolation and Boltzmann transport (2 atoms, 4 bands, 639 irreducible k-points): 11 s on 4 vCPUs (AMD EPYC).", "BoltzTraP2, band interpolation and search for valleys (2 atoms, 4 bands, 639 irreducible k-points): 8 s on 4 vCPUs (AMD EPYC).", "Together these used 8.7 vCPU-minutes."]}}